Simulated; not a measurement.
{"formula": "Rb3PbSn2Cl9", "space_group": "P-3m1", "property": "refractive index and optical absorption", "method": {"name": "r²SCAN+rVV10 by independent particles, moved to HSE06's gap, without excitons, local fields, phonons or spin–orbit coupling", "program": "dft", "known_error": "In our tests on 54 crystals with direct gaps over 1.2 eV, it missed the refractive index measured below the gap by 3% on average, while Abbe numbers were about a quarter too high, and absorption near the edge was often only half the measured."}, "notes": ["The onsets share the error of HSE06's gap. In our tests on 56 compounds of Tl, Pb or Bi, HSE06 without spin–orbit coupling missed the measured gap by 0.5 eV on average, and was usually too wide.", "If this is a halide perovskite, its gap with the coupling is far too narrow: in our tests by 0.5 eV with germanium, and in static cubic cells by 1.1 to 2.1 with tin and 1.5 with lead.", "The remaining notes are on the crystal's structure and ground state.", "Without spin–orbit coupling, the gap in r²SCAN+rVV10 of a compound of Pb, Bi or Po can be far wider than the real one, as it is in PbTe and Bi₂Te₃.", "With spin–orbit coupling a gap in r²SCAN+rVV10 is usually too narrow, so it needn't be nearer the real one than the gap without."], "caution": "Some of these results are doubtful; see the notes after them.", "values": {"refractive_index_at_long_wavelengths": 2.07, "electronic_permittivity": 4.28, "refractive_index_at_589_nm": 2.33, "refractive_index_at_589_nm_by_polarisation": {"across c": 2.32, "along c": 2.37}, "birefringence_at_long_wavelengths": 0.015, "birefringence_at_589_nm": 0.048, "abbe_number": null, "onset_of_direct_absorption_at_1_per_μm_eV": 1.71, "onset_above_band_gap_eV": 0.04, "onset_of_direct_absorption_at_10_per_μm_eV": 2.61, "direct_absorption_at_589_nm_per_μm": 5.1, "efficiency_of_an_ideal_solar_cell_0.5_μm_thick_by_direct_absorption_percent": 27.7}, "structure": {"cell": {"a": 7.767, "c": 9.809}, "sites": [["Rb", "1a", 0, 0, 0], ["Rb", "2d", "1/3", "2/3", 0.2811], ["Pb", "1b", 0, 0, 0.5], ["Sn", "2d", "1/3", "2/3", 0.831], ["Cl", "3e", 0.5, 0, 0], ["Cl", "6i", 0.1637, 0.8363, 0.6796]], "relaxed_in": "r²SCAN+rVV10", "starting_structure": "a calculated one from the Alexandria database"}, "ground_state": {"method": "r²SCAN+rVV10", "program": "dft", "energy_above_hull_meV_per_atom": 80, "magnetic_order": "none"}, "notes_on_the_results": {"notes": ["Every transition is moved up by 0.35 eV, which makes the least direct gap 1.67 eV, as in HSE06. That is also its band gap.", "The transition across r²SCAN+rVV10's least direct gap, at A, is allowed: its Kane energy 2|p|²/m is 6.08 eV, as a mean over polarisations (9.1 across c and 0.00 along c). That is summed over the 2 transitions within about 0.03 eV of the lowest. Another strong transition lies only 0.08 eV higher, and isn't counted.", "The polarisations' onsets lie close together: their spread, from where one reaches 1 per μm to where all do, is 0.07 eV.", "Up to 9 eV, the mean ε₂, smoothed by 0.1 eV, has peaks of 4.1 at 3.3 eV and 3.1 at 6.3 eV.", "Light of 589 nm lies above the direct gap, so the index there is the real part of a complex one, which we haven't tested and which can change fast with the wavelength. The mean index rises by 0.0017 from 656 to 486 nm, for an Abbe number of 799.4, which doesn't count, since the crystal absorbs at or near those wavelengths.", "Sunlight (AM1.5G) offers 23.4 mA/cm² above the band gap of 1.67 eV, of which a film 500 nm thick on a mirror, with no reflection at its front, absorbs 22.0. With only the radiative loss of a perfect absorber with that gap, a film's efficiency would be 27.7%.", "Spin–orbit coupling, which is left out, narrows the least direct gap by 0.72 eV, and may move the onsets by as much. The absorption at 589 nm could then be much stronger. A solar cell's efficiency could be far from this one."]}, "run_times": {"this_property": ["HSE06 single point with band energies (15 atoms, 36 k-points, bands at 1 k-point): 42 s on 16 vCPUs (Intel Xeon).", "r²SCAN+rVV10 single point with independent-particle optics (15 atoms, 36 k-points, 154 bands, k·p interpolation between the k-points): 71 s on 4 vCPUs (Intel Xeon).", "r²SCAN+rVV10 single point with independent-particle optics (15 atoms, 36 k-points, 1 k-point for the optics, 26 empty bands): 39 s on 4 vCPUs (Intel Xeon).", "Together these used 19 vCPU-minutes."]}}